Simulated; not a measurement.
{"formula": "Ba2SnTe5", "space_group": "Pnma", "property": "surface energy and work function", "of": {"face": "(0 0 1)", "termination": "2 Te, with Sn at 0.39 Å beneath it as cut"}, "method": {"name": "r²SCAN+rVV10 on a slab", "program": "dft", "known_error": "In our r²SCAN tests, work functions were 0.2 eV too low on average and up to 0.7 (37 faces of 16 crystals), and five elements' mean surface energies within 21% of measurement; compounds' are untested."}, "notes": ["The surface stress is rough: in our test on one face of a metal, it went from 0.8 to 1.9 N/m with the mesh and the thickness.", "The cut breaks 9.5 Ba–Te (3.61 to 3.70 Å) and 1.2 Sn–Te (2.82 Å) bonds per nm², for the two new faces together.", "The slab is bare and stoichiometric. A learned potential (PET-OMat) chose its cut and starting positions, from which r²SCAN+rVV10 relaxed it, with its middle held. A reconstruction may have been missed, and no other thickness was tried.", "The values leave out spin–orbit coupling."], "caution": "Some of these results are doubtful; see the notes after them.", "values": {"surface_energy_J_per_m2": 0.42, "work_function_eV": null, "tensile_surface_stress_averaged_over_directions_N_per_m": 0.4, "outer_atoms_move_out_from_slab_middle_A": {"Te": 0.0}}, "structure": {"cell": {"a": 6.897, "b": 24.376, "c": 6.963}, "sites": [["Ba", "8d", 0.0061, 0.0996, 0.011], ["Sn", "4c", 0.3963, 0.25, 0.0873], ["Te", "4c", 0.4902, 0.25, 0.4821], ["Te", "8d", 0.0086, 0.1459, 0.5174], ["Te", "8d", 0.1442, 0.0031, 0.643]], "relaxed_in": "r²SCAN+rVV10", "starting_structure": "a calculated one from the Materials Project", "slab": {"atoms": 64, "thickness_A": 13.9, "surface_cell": {"a": 6.9, "b": 24.38, "gamma": 90.0}}}, "ground_state": {"method": "r²SCAN+rVV10", "program": "dft", "energy_above_hull_meV_per_atom": 5, "magnetic_order": "none"}, "notes_on_the_results": {"notes": ["The crystal has next to no gap, but the slab has one of 0.36 eV, and its Fermi level is taken at the middle of that. So its levels are unreliable, and aren't given as values.", "The remaining notes are on the crystal's structure and ground state.", "The crystal lies 5 meV per atom above another structure of this formula, in space group P2_1/c.", "The ground state's bands, in r²SCAN+rVV10, touch or overlap only slightly, and that functional can close a real gap."]}, "run_times": {"this_property": ["The learned potential PET-OMat, first guess at the structure, which DFT may not use (32 atoms): 10 s on 4 vCPUs (AMD EPYC).", "The learned potential PET-OMat, screening and relaxations of candidate slabs, 3 runs (at most 112 atoms): from 2.1 min (1 face) to 9.4 min (13 faces) on 16 vCPUs (AMD EPYC), summing to 14 min.", "r²SCAN+rVV10 relaxation in a fixed cell, 5 runs (cell with vacuum): from 2.3 min (32 atoms, 36 k-points, 7 steps) to 8.3 min (64 atoms, 12 k-points, 12 steps) on 16 vCPUs (AMD EPYC), summing to 21 min.", "r²SCAN+rVV10 single point, 8 runs: from 53 s (32 atoms, 192 k-points) to 4.2 min (64 atoms, 24 k-points, cell with vacuum) on 16 vCPUs (AMD EPYC), summing to 15 min.", "r²SCAN+rVV10 single point with band energies, 2 runs (cell with vacuum): 2.1 min (32 atoms, 64 k-points, bands at 16 k-points) and 4.4 min (64 atoms, 24 k-points, bands at 10 k-points) on 16 vCPUs (AMD EPYC).", "Together these used 15 vCPU-hours.", "These runs were for 5 cuts of its faces together."]}}